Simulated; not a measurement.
{"formula": "TiPd15Sn4", "space_group": "P4/mmm", "property": "relaxed structure and formation energy", "method": {"name": "r²SCAN", "program": "dft", "known_error": "On alloys and other crystals with few anions or none in our tests, it missed measured formation enthalpies by 0.05 eV per atom and volumes by 1.5% on average. Its competing phases and elements may have used any of our builds. Put on one zero, their energies agreed within 0.13 meV per atom in nine of ten, but about one magnetic run in fifty ended in another state."}, "notes": ["A learned potential took the relaxation's first steps, and DFT finished it. No distortion of lower symmetry was looked for, except any that an order of spins or orbitals brings, so the crystal may be unstable against one.", "The values with spin–orbit coupling rest on a further run, with no atom moved. All the others leave it out.", "The hull is built from a list of measured and predicted phases of these elements, in the same method. Most of those were relaxed by a learned potential and then loosely by DFT, which in a few left the potential's cell as it was.", "In our tests the cohesive energies of 22 transition metals missed by 0.4 eV per atom on average, and a compound carries its elements' errors in proportion.", "The states at the Fermi level are averaged over about 0.1 eV.", "A label such as Pd1 counts that element's sites, in the structure's order.", "The formation energy is relative to ω-Ti (lower in r²SCAN than its usual form), fcc Pd (ferromagnetic in r²SCAN, unlike the real metal; the moments lower that metal by about 10 meV per Pd atom) and grey Sn.", "Our list of phases has no other structure of this formula, so none was compared.", "r²SCAN puts grey tin, the reference for Sn, about 0.1 eV per atom too far below white tin, the metal (against the real difference in Mehl et al., arXiv:2010.07168). So a metal's formation energy can be about 0.1 eV too high for each Sn atom, as our fit to measured intermetallics also finds, with a wide scatter. That changes its energy above the hull only where elemental Sn is a competing phase."], "structure": {"cell": {"a": 3.981, "c": 19.89}, "sites": [["Ti", "1a", 0, 0, 0], ["Pd", "1c", 0.5, 0.5, 0], ["Pd", "2e", 0, 0.5, 0.5], ["Pd", "2h", 0.5, 0.5, 0.1959], ["Pd", "2h", 0.5, 0.5, 0.3984], ["Pd", "4i", 0, 0.5, 0.094], ["Pd", "4i", 0, 0.5, 0.2974], ["Sn", "2g", 0, 0, 0.1977], ["Sn", "2g", 0, 0, 0.3994]], "relaxed_in": "r²SCAN", "before_relaxation": {"source": "a calculated one from the Alexandria database", "space_group": "P4/mmm", "cell": {"a": 4.016, "c": 20.109}, "sites": [["Ti", "1a", 0, 0, 0], ["Pd", "1c", 0.5, 0.5, 0], ["Pd", "2e", 0, 0.5, 0.5], ["Pd", "2h", 0.5, 0.5, 0.1961], ["Pd", "2h", 0.5, 0.5, 0.3984], ["Pd", "4i", 0, 0.5, 0.0941], ["Pd", "4i", 0, 0.5, 0.2975], ["Sn", "2g", 0, 0, 0.1975], ["Sn", "2g", 0, 0, 0.3994]]}}, "values": {"formation_energy_eV_per_atom": -0.534, "energy_above_hull_meV_per_atom": 0, "cohesive_energy_eV_per_atom": 4.5, "band_gap_eV": 0.0, "states_at_fermi_level_per_eV_per_atom": 0.2, "unenhanced_sommerfeld_coefficient_mJ_per_K2_per_mol_of_atoms": 0.47, "density_g_per_cm3": 11.16, "volume_Å3_per_atom": 15.76, "magnetic_order": "none", "formation_energy_with_spin_orbit_eV_per_atom": -0.529, "band_gap_with_spin_orbit_eV": 0.0, "states_at_fermi_level_with_spin_orbit_per_eV_per_atom": 0.2, "dimensions_of_bonding": 3, "is_polar": false, "nearest_neighbours_Å": {"Pd–Pd": 2.73, "Ti–Pd": 2.73, "Pd–Sn": 2.81}, "neighbours": {"Ti": "12 Pd (8 at 2.73 and 4 at 2.82 Å) [cuboctahedron]", "Pd1": "8 Pd at 2.73 Å and 4 Ti at 2.82 Å [cuboctahedron]", "Pd2, Pd3, Pd4 and Pd6": "8 Pd at 2.82 to 2.84 Å and 4 Sn at 2.81 to 2.84 Å [cuboctahedron]", "Pd5": "2 Ti at 2.73 Å, 8 Pd (2 at 2.73, 4 at 2.82 and 2 at 2.84 Å) and 2 Sn at 2.87 Å [cuboctahedron]", "Sn1 and Sn2": "12 Pd at 2.81 to 2.87 Å [cuboctahedron]"}, "shortest_distances_of_other_pairs_Å": {"Ti–Sn": 3.93, "Ti–Ti": 3.98, "Sn–Sn": 3.98}, "lowest_mixture_of_other_formulas": [{"formula": "TiPd9Sn2", "space_group": "P4/mmm", "share_of_atoms": 0.6, "formation_energy_eV_per_atom": -0.555, "structure_is_from": "Alexandria"}, {"formula": "Pd3Sn", "space_group": "Pm-3m", "share_of_atoms": 0.4, "formation_energy_eV_per_atom": -0.5, "structure_is_from": "the Materials Project"}], "energy_above_that_mixture_meV_per_atom": -1}, "notes_on_the_results": {"notes": ["The relaxed crystal is itself among the listed phases, one from Alexandria.", "No lower state came from starting with parallel spins."]}, "run_times": {"relaxation_and_ground_state": ["The learned potential PET-MAD, first guess at the structure, which DFT may not use (20 atoms): 16 s on 4 vCPUs (AMD EPYC).", "r²SCAN single point, 4 runs (20 atoms): from 12 s (98 k-points, light settings) to 38 s (98 k-points, spin-polarised, light settings) on 4 vCPUs (Intel Xeon), summing to 90 s.", "r²SCAN single point (20 atoms, 676 k-points): 39 s on 16 vCPUs (Intel Xeon).", "r²SCAN relaxation (20 atoms, 128 k-points, 5 steps): 29 s on 16 vCPUs (Intel Xeon).", "r²SCAN single point with band energies (20 atoms, 144 k-points, bands at 96 k-points): 32 s on 16 vCPUs (Intel Xeon).", "r²SCAN single point with density of states (20 atoms, 50 k-points, 400-point k-mesh for the density of states): 20 s on 16 vCPUs (Intel Xeon).", "r²SCAN+SOC single point with density of states (20 atoms, 50 k-points, 400-point k-mesh for the density of states): 44 s on 16 vCPUs (Intel Xeon).", "Together these used 51 vCPU-minutes."]}}